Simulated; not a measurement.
{"series": "Reduction of W(V) with 4 × fluoride, at a net charge of q, to W(IV), with a proton for each electron", "what_changes": "the net charge q, by protons", "about": "These values are gathered from the members' own records, and the series may have further members that aren't given here. A pair of members is compared in the methods that have both. The methods disagree on it if two put it in opposite orders, each by more than any stated margin, and it's otherwise too close to tell if one is within that margin. Signs are counted likewise. A percentage is null where the mean size is within the margin. Agreement between methods doesn't show that they're right.", "quantities": [{"quantity": "standard potential against the hydrogen electrode, in V, with no outer waters", "methods_and_checks": ["Single points in def2-TZVPD and SMD water, with any CCSD(T) in a local approximation (DLPNO) and near its basis limit, on B3LYP-D4's structures and vibrations of the lowest forms that a learned potential proposed, at 25 °C. Each species' form was chosen by ωB97M-V, allowing for outer waters, and so needn't be its lowest without them, or in another method. Against 76 potentials that were measured, or follow from measured constants, ωB97M-V's values with no outer waters were 0.47 V off on average (83% of their mean size), with a mean error of +0.43. The other methods' average misses were: PBE0-D3(BJ) 0.36, r²SCAN-D4 0.27, LC-ωPBE-D3(BJ) 0.44, CCSD(T) 0.29 (on 12). Between like-charged cases that differ only in the ion or the ligand, the 104 changes were off by 29% of their measured mean size, and 99% of the 83 of 0.2 V or more had the right sign. Within one oxidation state, the 46 changes were off by 18% of their measured mean size, and 100% of the 35 of 0.2 V or more had the right sign. The check of ωB97M-V, whose marks were 0.3 V, 50% and 85%, was missed."], "members": [{"member": "q = 0", "note": "[WF₄(OH)(H₂O)] + H⁺ + e⁻ ⇌ [WF₄(H₂O)₂].", "ωB97M-V": -0.24, "PBE0-D3(BJ)": -0.34, "r²SCAN-D4": -0.61, "LC-ωPBE-D3(BJ)": -0.2}, {"member": "q = −1", "note": "[WOF₄(H₂O)]⁻ + H⁺ + e⁻ ⇌ [WF₄(OH)(H₂O)]⁻.", "ωB97M-V": -0.87, "PBE0-D3(BJ)": -0.93, "r²SCAN-D4": -1.16, "LC-ωPBE-D3(BJ)": -0.79}], "agreement": {"margin": 0.05, "all methods": {"on_each_member's_sign": {"agree": 2, "disagree": 0}, "on_each_pair's_order": {"agree": 1, "disagree": 0}}, "PBE0-D3(BJ) against ωB97M-V": {"on_each_member's_sign": {"agree": 2, "disagree": 0}, "on_each_pair's_order": {"agree": 1, "disagree": 0}, "mean_difference": -0.08, "mean_absolute_difference_as_percent_of_the_mean_size": 14.4, "mean_absolute_difference_in_changes_between_members_as_percent_of_their_mean_size": 6.3}, "r²SCAN-D4 against ωB97M-V": {"on_each_member's_sign": {"agree": 2, "disagree": 0}, "on_each_pair's_order": {"agree": 1, "disagree": 0}, "mean_difference": -0.33, "mean_absolute_difference_as_percent_of_the_mean_size": 59.5, "mean_absolute_difference_in_changes_between_members_as_percent_of_their_mean_size": 12.7}, "LC-ωPBE-D3(BJ) against ωB97M-V": {"on_each_member's_sign": {"agree": 2, "disagree": 0}, "on_each_pair's_order": {"agree": 1, "disagree": 0}, "mean_difference": 0.06, "mean_absolute_difference_as_percent_of_the_mean_size": 10.8, "mean_absolute_difference_in_changes_between_members_as_percent_of_their_mean_size": 6.3}}}]}